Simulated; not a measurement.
{"formula": "Y2Rh5GaB2", "space_group": "P4/mbm", "property": "plasma frequency and Fermi velocity", "method": {"name": "r²SCAN", "program": "The DFT code and BoltzTraP2 26.3.1", "known_error": "In our tests on 28 metals, its plasma frequencies missed the measured ones by 13% in the median and were mostly too high, most of all in the magnets Fe and FeSn, at 1.7 and 2.6 times the measured."}, "notes": ["BoltzTraP2 interpolated the bands from 210 irreducible k-points. The sums over the Fermi surface are at 300 K, without spin–orbit coupling. The plasma frequency is Drude's, unscreened. All electrons are taken to have one mean free path λ, which isn't calculated. Correlations that make electrons heavier are left out."], "structure": {"cell": {"a": 9.456, "c": 3.161}, "sites": [["Y", "4g", 0.1758, 0.6758, 0], ["Rh", "2c", 0, 0.5, 0.5], ["Rh", "8j", 0.0696, 0.2194, 0.5], ["Ga", "2a", 0, 0, 0], ["B", "4g", 0.3778, 0.8778, 0]], "relaxed_in": "r²SCAN", "starting_structure": "a calculated one from the Alexandria database"}, "values": {"plasma_frequency_eV": 2.9, "rms_fermi_velocity_1e5_m_per_s": 3.95, "resistivity_times_mean_free_path_1e-16_ohm_m2": 25.1, "lowest_plasma_frequency_eV": 2.45, "highest_plasma_frequency_eV": 3.64, "resistivity_times_mean_free_path_along_best_axis_1e-16_ohm_m2": 15.7, "resistivity_times_mean_free_path_along_worst_axis_1e-16_ohm_m2": 35.8}, "ground_state": {"method": "r²SCAN", "program": "dft", "energy_above_hull_meV_per_atom": 0, "magnetic_order": "none"}, "notes_on_the_results": {"notes": ["The plasma frequency is 2.45 eV in the ab plane and 3.64 along c, with a root mean square of 2.90. On their own k-mesh, these sums have 0.29 states per eV and atom at the Fermi level.", "The resistivity times λ is 35.8 × 10⁻¹⁶ Ω m² in the ab plane and 15.7 along c, with a harmonic mean of 25.1."]}, "run_times": {"this_property": ["r²SCAN single point with band energies, 5 runs (20 atoms, 144 k-points): from 15 s (bands at 42 k-points) to 41 s (bands at 210 k-points) on 16 vCPUs, summing to 2.2 min.", "BoltzTraP2, band interpolation and Boltzmann transport, 3 runs (20 atoms, 12 bands): from 3 s (90 irreducible k-points) to 4 s (42 irreducible k-points) on 4 vCPUs (Intel Xeon), summing to 10 s.", "Together these used 36 vCPU-minutes."]}}